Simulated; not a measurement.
{"formula": "La3Ru2Zn9", "space_group": "Immm", "property": "Mössbauer parameters", "of": {"nucleus": "99Ru"}, "method": {"name": "r²SCAN", "program": "dft", "known_error": "In our tests its isomer shifts missed 11 measured ones by 0.06 mm/s on average, of a range of 1.9."}, "notes": ["The parameters are for atoms at rest. Velocities are for the γ ray of 89.4 keV. The coupling is eQVzz, for the excited level's tabulated quadrupole moment Q of +231 mb (Stone, IAEA, INDC(NDS)-0833, 2021).", "The isomer shift is against Ru metal, from the density at the nucleus by a straight line that is fitted to the measured shifts of 11 sites. Four of those are complex ions, which we calculated in salts of our own choice. We haven't compared this nucleus's calculated couplings with measured ones."], "values": {"sites": {"Ru": {"isomer_shift_mm_per_s": -0.37, "quadrupole_coupling_mm_per_s": -0.31, "Vzz_1e21_V_per_m2": -3.95, "asymmetry": 0.71, "Vzz_axis": "along a"}}}, "structure": {"cell": {"a": 4.44, "b": 9.652, "c": 12.299}, "sites": [["La", "2a", 0, 0, 0], ["La", "4i", 0, 0, 0.3027], ["Ru", "4h", 0, 0.1634, 0.5], ["Zn", "2d", 0.5, 0, 0.5], ["Zn", "8l", 0, 0.2828, 0.1163], ["Zn", "8l", 0, 0.3465, 0.3453]], "relaxed_in": "r²SCAN", "starting_structure": "a calculated one from the Alexandria database"}, "ground_state": {"method": "r²SCAN", "program": "dft", "energy_above_hull_meV_per_atom": 52, "magnetic_order": "none"}, "notes_on_the_results": {"notes": ["By Löwdin's projections, Ru's d orbitals hold 7.84 electrons, and dxy + dx²−y² − (dxz + dyz)/2 − dz² is +0.04, with z along the axis of Vzz. These counts move charge from anions to cations, so they compare only between sites with like neighbours, and to about 0.03 electron. A positive imbalance makes Vzz more positive, but uneven p orbitals, which aren't counted, often outweigh it."]}, "run_times": {"this_property": ["r²SCAN single point with electric field gradients, 2 runs (14 atoms): 15 s (375 k-points) and 25 s (768 k-points) on 16 vCPUs (AMD EPYC).", "r²SCAN single point (14 atoms, 375 k-points): 25 s on 16 vCPUs (AMD EPYC).", "Together these used 17 vCPU-minutes."]}}